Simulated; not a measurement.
{"formula": "LiGaO2", "space_group": "Pna2_1", "property": "relaxed structure and ground state", "method": {"name": "MS2", "program": "VASP 6.6.1", "in_general": "The crystal is relaxed with density functional theory in VASP, a plane-wave PAW code, using MS2, a meta-GGA functional, with spin. DFT starts from a learned potential's guess (PET-MAD or PET-OMat) where that lies near the starting structure, and from the starting structure too where the guess goes far. A few collinear magnetic orders are tried wherever a moment survives, and the relaxation keeps the starting symmetry unless such an order lowers it. All this is at 0 K, for perfectly ordered crystals, without zero-point energy, spin–orbit coupling, a Hubbard U or long-range dispersion forces. VASP gives the energies, forces and stresses, and our own optimiser moves the atoms and the cell, with the stress corrected for the finite cutoff. In our tests, runs on one structure settled in states up to 0.17 eV per atom apart, and volumes were up to 8% too small."}, "values": {"volume_Å3_per_atom": 10.72, "density_g_per_cm3": 4.21, "formation_energy_eV_per_atom": -2.062, "band_gap_eV": 3.51, "least_direct_gap_eV": 3.51, "magnetic_order": "none"}, "structure": {"cell": {"a": 5.394, "b": 6.348, "c": 5.01}, "sites": [["Li", "4a", 0.0823, 0.1243, 0], ["Ga", "4a", 0.0828, 0.6258, -0.0037], ["O", "4a", 0.0715, 0.615, 0.6247], ["O", "4a", 0.0898, 0.1358, 0.6076]], "relaxed_in": "MS2", "starting_structure": "a measured one from the Crystallography Open Database", "before_relaxation": {"space_group": "Pna2_1", "cell": {"a": 5.395, "b": 6.367, "c": 5.005}, "sites": [["Li", "4a", 0.082, 0.128, 0], ["Ga", "4a", 0.0823, 0.6263, 0.01], ["O", "4a", 0.0682, 0.6117, 0.6405], ["O", "4a", 0.0931, 0.1376, 0.6163]]}}, "measured": ["Measured at an unlisted temperature: a = 5.395 Å, b = 6.367 Å and c = 5.005 Å (Inorganic Materials (USSR) 37, 281, 2001; COD 1526802). The relaxed volume is 0.2% smaller. In the measured cell, the relaxed fractional coordinates put every atom within 0.06 Å of its measured place."], "notes_on_the_results": {"notes": ["Relaxed LiGaO₂: space group Pna2_1, 16 atoms in the primitive cell, 10.72 Å³ per atom, 4.21 g/cm³", "Neighbours: Li has 4 O (1 at 1.95 and 3 at 1.97 Å) [LiO₄ tetrahedron, angles 107 to 115°]. Ga has 4 O (1 at 1.85 and 3 at 1.86 Å) [GaO₄ tetrahedron]. O1 has 2 Ga at 1.86 Å and 2 Li at 1.95 and 1.97 Å. O2 has 2 Ga at 1.85 and 1.86 Å and 2 Li at 1.97 Å. The shortest Li–Ga distance is 3.07 Å, Li–Li 3.09 Å and Ga–Ga 3.10 Å.", "Formation energy: −2.062 eV per atom, from bcc Li (space group Im-3m), α-Ga (space group Cmce) and O₂ molecules.", "Magnetism: no moments survive from a start with parallel spins.", "Band gap (MS2): 3.51 eV, direct, at Γ."]}, "run_times": {"this_calculation": ["VASP, MS2 single point, 2 runs (16 atoms): 4.5 min (36 k-points, spin-polarised, light settings) and 4.6 min (120 k-points) on 4 vCPUs.", "The learned potential PET-OMat, finite-difference Hessian to precondition DFT's relaxation (16 atoms): 9 s on 4 vCPUs (AMD EPYC).", "VASP, MS2 relaxation (16 atoms, 36 k-points, 3 steps): 3.5 min on 16 vCPUs (Intel Xeon).", "VASP, MS2 single point with band energies (16 atoms, 54 k-points, bands at 97 k-points): 4.9 min on 16 vCPUs (AMD EPYC).", "Together these used 2.9 vCPU-hours."]}}